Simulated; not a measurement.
{"formula": "Ca2Rh2Al3", "space_group": "C2/m", "property": "relaxed structure and formation energy", "method": {"name": "r²SCAN", "program": "dft", "known_error": "On alloys and other crystals with few anions or none in our tests, it missed measured formation enthalpies by 0.05 eV per atom and volumes by 1.5% on average. Its competing phases and elements may have used one too. Put on one zero, their energies agreed within 0.13 meV per atom in nine of ten, but about one magnetic run in fifty ended in another state."}, "notes": ["A learned potential took the relaxation's first steps, and DFT finished it. No distortion of lower symmetry was looked for, except any that an order of spins or orbitals brings, so the crystal may be unstable against one.", "The hull is built from a list of measured and predicted phases of these elements, in the same method. Most of those were relaxed by a learned potential and then loosely by DFT, which in a few left the potential's cell as it was.", "In our tests the cohesive energies of 22 transition metals missed by 0.4 eV per atom on average, and a compound carries its elements' errors in proportion.", "The states at the Fermi level are averaged over about 0.1 eV.", "A label such as Al1 counts that element's sites, in the structure's order.", "The formation energy is relative to fcc Ca, fcc Rh and fcc Al.", "Our list of phases has no other structure of this formula, so none was compared."], "structure": {"cell": {"a": 10.71, "b": 3.992, "c": 7.309, "beta": 117.28}, "sites": [["Ca", "4i", 0.3597, 0, 0.2292], ["Rh", "4i", 0.3726, 0, 0.7904], ["Al", "2a", 0, 0, 0], ["Al", "4i", 0.1524, 0, 0.4373]], "relaxed_in": "r²SCAN", "before_relaxation": {"source": "a calculated one from the Open Quantum Materials Database", "space_group": "C2/m", "cell": {"a": 10.663, "b": 4.023, "c": 7.313, "beta": 116.74}, "sites": [["Ca", "4i", 0.3584, 0, 0.2288], ["Rh", "4i", 0.3722, 0, 0.7902], ["Al", "2a", 0, 0, 0], ["Al", "4i", 0.1496, 0, 0.4387]]}}, "values": {"formation_energy_eV_per_atom": -0.746, "energy_above_hull_meV_per_atom": 16, "cohesive_energy_eV_per_atom": 4.44, "band_gap_eV": 0.0, "states_at_fermi_level_per_eV_per_atom": 0.41, "unenhanced_sommerfeld_coefficient_mJ_per_K2_per_mol_of_atoms": 0.98, "density_g_per_cm3": 4.39, "volume_Å3_per_atom": 19.84, "magnetic_order": "none", "dimensions_of_bonding": 3, "is_polar": false, "nearest_neighbours_Å": {"Rh–Al": 2.51, "Ca–Rh": 2.94}, "neighbours": {"Ca": "4 Rh (1 at 2.94, 2 at 3.14 and 1 at 3.27 Å), 8 Al at 3.20 to 3.43 Å and 3 Ca (2 at 3.68 and 1 at 3.71 Å)", "Rh": "5 Al (2 at 2.51, 2 at 2.53 and 1 at 2.58 Å), 4 Ca (1 at 2.94, 2 at 3.14 and 1 at 3.27 Å) and 1 Rh at 3.03 Å", "Al1": "4 Rh at 2.51 Å, 2 Al at 2.85 Å and 6 Ca (4 at 3.37 and 2 at 3.43 Å) [distorted icosahedron]", "Al2": "3 Rh (2 at 2.53 and 1 at 2.58 Å), 3 Al (2 at 2.73 and 1 at 2.85 Å) and 5 Ca (2 at 3.20, 1 at 3.21 and 2 at 3.43 Å)"}, "lowest_mixture_of_other_formulas": [{"formula": "RhAl", "space_group": "Pm-3m", "share_of_atoms": 0.514, "formation_energy_eV_per_atom": -1.167, "structure_is_from": "the Materials Project"}, {"formula": "Ca8Al3", "space_group": "P-1", "share_of_atoms": 0.314, "formation_energy_eV_per_atom": -0.185, "structure_is_from": "the Materials Project"}, {"formula": "Ca2RhAl3", "space_group": "P6_3/mmc", "share_of_atoms": 0.171, "formation_energy_eV_per_atom": -0.609, "structure_is_from": "OQMD"}], "energy_above_that_mixture_meV_per_atom": 16}, "notes_on_the_results": {"notes": ["The relaxed crystal is itself among the listed phases, one from OQMD.", "No lower state came from starting with parallel or opposed spins."]}, "run_times": {"relaxation_and_ground_state": ["The learned potential PET-MAD, first guess at the structure, which DFT may not use (7 atoms): 15 s on 4 vCPUs (AMD EPYC).", "r²SCAN single point, 7 runs (7 atoms): from 7 s (240 k-points, light settings) to 22 s (240 k-points, spin-polarised, light settings) on 4 vCPUs (AMD EPYC), summing to 88 s.", "r²SCAN single point, 5 runs: from 11 s (7 atoms, 735 k-points) to 17 s (14 atoms, 144 k-points, spin-polarised, light settings) on 16 vCPUs (AMD EPYC), summing to 64 s.", "r²SCAN relaxation (7 atoms, 288 k-points, 6 steps): 11 s on 16 vCPUs (AMD EPYC).", "r²SCAN single point with band energies (7 atoms, 360 k-points, bands at 432 k-points): 15 s on 16 vCPUs (AMD EPYC).", "Together these used 31 vCPU-minutes."]}}